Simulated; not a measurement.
{"formula": "Pt5Se4", "space_group": "P2_1/c", "property": "dilute substitutional solute", "of": {"solute": "Al"}, "method": {"name": "r²SCAN supercell, relaxed in a fixed cell and corrected for its strain", "program": "dft", "known_error": "In pure non-magnetic metals, plain r²SCAN missed 22 measured heats of solution by 0.13 eV on average and up to 0.5, 32 changes of volume by 0.6 Å³ and up to 3.8, with transition metals' the worst, and 18 bindings with a vacancy by 0.07 eV and up to 0.2, and all three heats at saturation were 0.3 to 0.7 eV too high; no compound was checked."}, "notes": ["One atom of Al took the place of one of Pt or Se in a supercell of 72 atoms that repeats every 11.4 Å, and the atoms were relaxed in the fixed cell. Each of five unlike sites was calculated.", "An element's sites are numbered in the order in which the structure lists them.", "The values leave out spin–orbit coupling."], "values": {"replaces": "Pt", "site": ["Pt", "4e", 0.3315, 0.6684, 0.0023], "heat_of_solution_from_its_element_eV": -1.08, "chemical_potential_of_the_replaced_atom_for_that_heat_from_its_element_eV": -0.21, "heat_of_solution_at_saturation_eV": 1.24, "change_of_volume_Å3_per_solute_atom": 1.2}, "structure": {"cell": {"a": 6.622, "b": 4.648, "c": 11.21, "beta": 101.6}, "sites": [["Pt", "2a", 0, 0, 0], ["Pt", "4e", 0.2232, 0.1616, 0.673], ["Pt", "4e", 0.3315, 0.6684, 0.0023], ["Se", "4e", 0.0887, 0.135, 0.3622], ["Se", "4e", 0.4861, 0.5399, 0.3559]], "relaxed_in": "r²SCAN", "starting_structure": "a measured one from the Crystallography Open Database"}, "ground_state": {"method": "r²SCAN", "program": "dft", "energy_above_hull_meV_per_atom": 0, "magnetic_order": "none"}, "notes_on_the_results": {"notes": ["Its heat of solution on Pt3 is −1.08 eV, counted from fcc Al (space group Fm-3m), so dissolving it gives off heat. That is for the growth of the host that favours the solute most, with a chemical potential, counted from the element at 0 K, of −0.21 eV for Pt, in equilibrium with solid PtSe₂ from the Materials Project. The heat would be −1.04 eV on Pt1, −0.87 eV on Se2, −0.56 eV on Pt2 and −0.23 eV on Se1, in the growth that favours each. So those differences needn't be site preferences. The Al prefers the site of Pt3 to that of Se2 by 0.47 eV where the host is grown poorest in Pt, and the site of Pt3 to that of Se2 by under 0.01 eV where it is poorest in Se. At saturation the heat on Pt3 is 1.24 eV, with chemical potentials, counted from the elements at 0 K, of −2.32 eV for Al and −0.21 eV for Pt, in equilibrium with solid Pt₃Al from the Materials Project and solid PtSe₂ from the Materials Project. The higher the heat at saturation, the less dissolves.", "With the Al on Pt3, relaxing moves the nearest atoms: 3 Se by between 0.01 Å inwards and 0.10 Å outwards; 3 Pt by 0.06 Å inwards on average. The Al ends 0.13 Å off the site, and as nearest neighbours has 3 Pt at 2.53 to 2.64 Å and 3 Se at 2.55 to 2.60 Å. By the cell's stress and the host's bulk modulus, each atom of Al would swell the crystal by 1.2 Å³, or 7% of a mean atom's volume. This state has no moments, and no run started with one on the solute.", "On Pt1 the Al would change the volume by +1.6 Å³, and has 2 Se at 2.56 Å and 4 Pt at 2.62 Å. On Se2 it would change the volume by −1.1 Å³, and has 4 Pt at 2.44 to 2.55 Å. On Pt2 it would change the volume by +2.1 Å³, and has 4 Se at 2.48 to 2.72 Å and 2 Pt at 2.52 to 2.63 Å. On Se1 it would change the volume by −0.1 Å³, and has 4 Pt at 2.41 to 2.59 Å.", "No site between the atoms was calculated. Each cell was relaxed again after the Al had been pushed 0.3 Å off its place, so that no symmetry could hold it. That gained no more than 0.02 eV. A lower form may still have been missed. Zero-point motion and the entropy of vibrations are left out."]}, "run_times": {"this_property": ["Choice of a supercell: 3 s on 16 vCPUs (AMD EPYC).", "r²SCAN single point (18 atoms, 500 k-points): 55 s on 16 vCPUs (AMD EPYC).", "r²SCAN single point, 12 runs: from 35 s (18 atoms, 500 k-points) to 8.0 min (72 atoms, 5×5×5 k-mesh) on 16 vCPUs (AMD EPYC), summing to 47 min.", "r²SCAN relaxation in a fixed cell, 15 runs (72 atoms, 16 k-points): from 62 s (4 steps) to 3.0 min (5 steps) on 16 vCPUs (AMD EPYC), summing to 35 min.", "Together these used 22 vCPU-hours.", "Its runs, timed or not, include those on the perfect crystal, but not any shared ones behind its elements' energies and its competing phases."]}}